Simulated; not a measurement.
{"formula": "MoSi2", "space_group": "I4/mmm", "property": "relaxed structure and ground state", "method": {"name": "BLYP", "program": "dft", "in_general": "The crystal is relaxed with density functional theory in a plane-wave PAW code, using BLYP, a GGA functional, with spin. DFT starts from a learned potential's guess (PET-MAD or PET-OMat) where that lies near the starting structure, and from the starting structure too where the guess goes far. A few collinear magnetic orders are tried wherever a moment survives, and the relaxation keeps the starting symmetry unless such an order lowers it. All this is at 0 K, for perfectly ordered crystals, without zero-point energy, spin–orbit coupling, a Hubbard U or long-range dispersion forces."}, "values": {"volume_Å3_per_atom": 14.25, "density_g_per_cm3": 5.91, "formation_energy_eV_per_atom": -0.125, "band_gap_eV": 0.0, "magnetic_order": "none"}, "structure": {"cell": {"a": 3.277, "c": 7.961}, "sites": [["Mo", "2a", 0, 0, 0], ["Si", "4e", 0, 0, 0.3365]], "relaxed_in": "BLYP", "starting_structure": "a measured one from the Crystallography Open Database", "before_relaxation": {"space_group": "I4/mmm", "cell": {"a": 3.2, "c": 7.861}, "sites": [["Mo", "2a", 0, 0, 0], ["Si", "4e", 0, 0, 0.333]]}}, "measured": ["Measured at an unlisted temperature: a = 3.200 Å and c = 7.861 Å (Zeitschrift für Physikalische Chemie (Leipzig) 128, 39, 1927; COD 1010282). Cells that old were often given in kX units, and so may be 0.2% too short. The relaxed volume is 6.2% larger. In the measured cell, the relaxed fractional coordinates put every atom within 0.03 Å of its measured place."], "notes_on_the_results": {"notes": ["Relaxed MoSi₂: space group I4/mmm, 3 atoms in the primitive cell, 14.25 Å³ per atom, 5.91 g/cm³", "Neighbours: Mo has 10 Si (8 at 2.66 and 2 at 2.68 Å) and 4 Mo at 3.28 Å. Si has 5 Si (1 at 2.60 and 4 at 2.70 Å) and 5 Mo (4 at 2.66 and 1 at 2.68 Å).", "Formation energy: −0.125 eV per atom, from bcc Mo (space group Im-3m) and Si (space group Fd-3m).", "Magnetism: no moments. No lower state came from starting with parallel spins.", "Band gap (BLYP): none, so it is a metal. Its electrons could fill whole bands, but these overlap the next by at least 0.82 eV. The density of states at the Fermi level, averaged over about 0.1 eV, is 0.08 per eV per atom."]}, "run_times": {"this_calculation": ["BLYP single point, 4 runs (3 atoms): from 1 s (864 k-points, light settings) to 3 s (864 k-points, spin-polarised, light settings) on 4 vCPUs, summing to 8 s.", "BLYP relaxation, 2 runs (3 atoms): 5 s (972 k-points, 6 steps) and 12 s (4,800 k-points, 5 steps) on 4 vCPUs (AMD EPYC).", "BLYP single point with band energies (3 atoms, 1,125 k-points, bands at 399 k-points): 2 s on 4 vCPUs (AMD EPYC).", "Together these used 1.8 vCPU-minutes."]}}